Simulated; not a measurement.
{"property": "capture of carriers at a defect's level", "host": "wurtzite AlN", "formula": "AlN", "space_group": "P6_3mc", "defect": "N on a site of Al", "symbol": "N_Al", "level": "(+3/+2)", "method": "Every value is calculated by DFT, and not measured, in our plane-wave PAW DFT code. Each is under its method's name: the screened hybrid HSE06; DD-r²SCAN, which is r²SCAN with a share of 1/ε∞ = 0.236 of unscreened exact exchange; the middle-range hybrid HISS; or plain r²SCAN, whose gap is too narrow. The cell has 160 sites, on r²SCAN's lattice, with one mean-value k-point and smooth cutoffs centred on 480 eV (HSE06 and HISS) and 510 eV (DD-r²SCAN and r²SCAN). Each charge's start came from a search of many sites, shapes and spins in r²SCAN and HSE06. HSE06 relaxed those starts. To find two states that a downhill path joins, one charge's structure is then given the other charge and relaxed. Each method relaxed both states at those spins, and followed each along the line through the minima, with closed shells kept unpolarised. Lower electronic states were searched for at both minima's structures, and not at the other points. The points take a looser SCF tolerance than the default, which moved a test's energy by under 0.2 meV. Where the carrier leaves its orbital on the defect, the difference of the two curves is extended as a straight line. Levels have Kumagai and Oba's correction (Phys. Rev. B 89, 195205), and count from that method's own band edges. The ions beyond the cell are added, as a second vibration that a point charge displaces, to the relaxation energies, Huang–Rhys factors, light, barriers and cross-sections. Cross-sections follow Alkauskas, Yan and Van de Walle (Phys. Rev. B 90, 075202), on each method's anharmonic curves. All take HSE06's electron–phonon coupling with the bands within 26 meV of the edge, uncorrected for the cell's charge, and a point charge's Sommerfeld factor at HSE06's harmonic mean mass. That analysis is by our own code. There is no spin–orbit coupling, dispersion term, vibrational entropy or narrowing of the gap by vibrations.", "lab_check": {"result": "This kind missed most of the marks that were set before it was compared with measurements. Only its levels passed. The figures are HSE06's, mostly for Si, Ge and GaN, and no gate oxide or silicon nitride was checked.", "levels": "Passed in HSE06 and DD-r²SCAN, and missed in the other two. 55 of 57 were found, and missed by 0.13 eV on average (10% of the gap), and by up to 0.67. DD-r²SCAN's missed by 0.13, HISS's by 0.18 and r²SCAN's by 0.28. Differences within a host missed by 0.14 eV, which is 90% of their mean size, though those over 0.2 eV had the right sign in 93% of pairs. The only three in oxides (Ga₂O₃ and ZnO) were all about 0.4 eV too shallow (34 to 71% of their depth). HSE06's gaps of GaN and AlN are 8% too narrow, and the other hybrids' 5 to 16% too wide. Oxides' gaps may be further off.", "relaxation_energies": "Missed. 20 were too large by 0.17 eV on average (53% of the measured mean), as an offset and not a factor, and the other hybrids' were larger still. In GaN about 0.07 eV of that comes from how the measured ones are defined. Changes within a host were good to 28%, and those over 0.1 eV had the right sign in 96% of pairs. Ten phonon energies were 37% too low, largely as they leave out the ions beyond the cell.", "light": "Missed. All 16 energies were too low, by 0.45 eV on average (17%; DD-r²SCAN's missed by 12% and HISS's by 11%) and by up to 1.3 in ZnO, though changes over 0.2 eV within a host all had the right sign. Ten widths in GaN were within 11% on average, but their order was unreliable.", "cross_sections": "Missed badly. 30 of 44 got a value. The 16 that release under three times their relaxation energy were off by a median factor of 10, and by up to 10⁵. The other 14 were off by a median factor of about 6,000, and by up to 10¹⁰ or more, nearly all too low, as were all 7 at attractive centres.", "barriers": "Missed. The cross-sections' own had a value for only 11, which missed by 0.02 eV on average, or as much as their size. Of the 16 classical barriers on the curves, 8 were under 0.1 eV, and the rest were 0.12 to 2.3 eV. So a high barrier or a small cross-section here doesn't show that the real capture is slow."}, "known_error": "A random sample, of 69 levels of 25 defects, was repeated in HSE06 in a cell about twice as large, at one k-point. In gaps over 2 eV the levels moved by 0.3% of the gap on average, the relaxation energies by 1.5% of their mean and the barriers by 5% of theirs. In narrower gaps those were 1.3%, 7% and 27%, the last mostly in a few cases. Cross-sections typically moved under twofold, but at worst by over 10⁵ (in Ge). By the later, fuller set of those repeats, about one in nine distances between the minima, and one in seven Huang–Rhys factors, moved by 10% or more. Searching 26 crossings in all coordinates changed their barriers by about 20% of their mean, and lowered 5 by over 0.1 eV. In a small cell, VASP's HSE06 repeated 172 sums of the two relaxation energies to 0.3% of their mean in the wider gaps, and to 0.5% in the narrower. In one more it ended in another electronic state, and was 55% higher. A barrier that rests on an extended curve is rough. Searching 47 defects again, with three times the random moves, found a state that was over 0.1 eV lower at 5 of their 154 stable charges (3%), all in oxides.", "definitions": "Q is the mass-weighted distance along the straight line from the higher charge's minimum (x = 0) to the lower's (x = 1). A charge's relaxation energy is its energy at the other's structure above its own minimum. Its phonon energy is from the cell's curvature along Q about that minimum, and its Huang–Rhys factor counts the phonons in its relaxation. A barrier on the curves is the least classical energy at which the two states meet, with the carrier at its band's edge. Tunnelling or a crossing off the line can make a real activation energy far lower, and a repulsive centre's field adds to it. Marcus's is (released − λ)²/4λ, for the mean relaxation energy λ, where the two are within twofold. A capture is inverted if it releases more than the final charge's relaxation energy. Light's energies are vertical ones, between the level and that band's edge. They're given where they lie in the gap and both charges keep the carrier on the defect, and don't show that it glows. A width is at half height, for a Gaussian. It takes one vibration along the line for all those in the cell, and so is narrower than they would give wherever soft and stiff ones both take part. A cross-section is for direct capture by many phonons alone, into one final structure, and is the coefficient over √(3kT/m), with the density-of-states mass. It leaves out capture through excited or hydrogen-like states, other vibrations, Auger capture and light, so a real one can be far larger. The carrier is taken to be in its band, though many oxides trap holes by themselves. A host's atom between the sites, with an empty site beside it, has sometimes just swung aside by about 1 Å, with its bonds whole. A small v is a vacancy.", "notes_with_values_in_HSE06_unless_they_name_another_method": ["Some of these results are doubtful; see the notes after them."], "band_gap_eV": {"HSE06": 5.59, "DD-r²SCAN": 6.65, "HISS": 6.62, "r²SCAN": 4.91}, "level_above_valence_band_eV": {"HSE06": 0.55, "DD-r²SCAN": 1.13, "HISS": 1.07, "r²SCAN": -0.39}, "distance_between_the_minima_u½Å": {"HSE06": 1.33, "DD-r²SCAN": 1.31, "HISS": 1.32, "r²SCAN": 4.09}, "longest_move_of_an_atom_Å": {"HSE06": 0.14, "DD-r²SCAN": 0.14, "HISS": 0.15, "r²SCAN": 0.62}, "part_of_each_relaxation_energy_from_ions_beyond_the_cell_eV": 0.2, "states": [{"charge": 3, "net_spin_μB": 1, "structure_in_HSE06": "One N lies 0.63 Å from a 4-fold site of Al, with 3 N at 1.31 to 1.38 Å. Of the host's other atoms, these have drawn apart: Al–N from 1.89 to 2.60 Å.", "relaxation_is_a_rough_one_from_an_extended_curve_in": "r²SCAN", "relaxation_energy_eV": {"HSE06": 0.86, "DD-r²SCAN": 0.9, "HISS": 0.94, "r²SCAN": 2.64}, "phonon_energy_meV": {"HSE06": 55, "DD-r²SCAN": 58, "HISS": 59, "r²SCAN": 50}, "Huang_Rhys_factor": {"HSE06": 14.0, "DD-r²SCAN": 14.0, "HISS": 14.0, "r²SCAN": 51.0}}, {"charge": 2, "net_spin_μB": 0, "structure_in_HSE06": "One N lies 0.64 Å from a 4-fold site of Al, with 3 N at 1.30 to 1.38 Å. Of the host's other atoms, these have drawn apart: Al–N from 1.89 to 2.60 Å.", "relaxation_energy_eV": {"HSE06": 0.88, "DD-r²SCAN": 0.92, "HISS": 0.96, "r²SCAN": 1.11}, "phonon_energy_meV": {"HSE06": 58, "DD-r²SCAN": 60, "HISS": 62, "r²SCAN": 56}, "Huang_Rhys_factor": {"HSE06": 14.0, "DD-r²SCAN": 14.0, "HISS": 14.0, "r²SCAN": 18.0}}], "electron_capture": {"reaction": "N_Al(+3) + e⁻ → N_Al(+2)", "centre": "attractive", "energy_released_eV": {"HSE06": 5.05, "DD-r²SCAN": 5.52, "HISS": 5.54, "r²SCAN": 5.29}, "barrier_rests_on_an_extended_curve_in": "HSE06, DD-r²SCAN and HISS", "barrier_on_the_curves_eV": {"HSE06": "over 2.5", "DD-r²SCAN": "over 2.5", "HISS": "over 2.5", "r²SCAN": "not found, as the level stops moving"}, "Marcus's_barrier_eV": {"HSE06": "over 2.5", "DD-r²SCAN": "over 2.5", "HISS": "over 2.5"}, "emitted_light_eV": {"HSE06": 4.17, "DD-r²SCAN": 4.6, "HISS": 4.59, "r²SCAN": 4.18}, "its_width_at_0_K_eV": {"HSE06": 0.58, "DD-r²SCAN": 0.59, "HISS": 0.61, "r²SCAN": 0.42}, "absorbed_light_that_frees_the_carrier_eV": {"DD-r²SCAN": 6.42, "HISS": 6.49}, "doubts_on_the_cross_section": "In HSE06 the capture releases over three times its relaxation energy, where one vibration gives far too little, and other routes usually take over. An attractive centre often captures much faster through its hydrogen-like states.", "direct_multiphonon_cross_section_at_300_K_cm²": {"HSE06": "under 1e-24", "DD-r²SCAN": "under 1e-24", "HISS": "under 1e-24"}, "in_HSE06": {"coupling_eV_per_u½Å": 0.011, "coupling_taken_at": "N_Al(+2)", "Sommerfeld_factor_at_300_K": 33.0}}, "hole_capture": {"reaction": "N_Al(+2) + h⁺ → N_Al(+3)", "centre": "repulsive", "energy_released_eV": {"HSE06": 0.55, "DD-r²SCAN": 1.13, "HISS": 1.07, "r²SCAN": -0.39}, "barrier_on_the_curves_eV": {"HSE06": 0.03, "DD-r²SCAN": 0.01, "HISS": 0.0}, "Marcus's_barrier_eV": {"HSE06": 0.03, "DD-r²SCAN": 0.01, "HISS": 0.0}, "emitted_light_eV": {"DD-r²SCAN": 0.22, "HISS": 0.13}, "absorbed_light_that_frees_the_carrier_eV": {"HSE06": 1.43, "DD-r²SCAN": 2.05, "HISS": 2.03, "r²SCAN": 0.72}, "doubts_on_the_cross_section": "A point charge overstates the repulsion of so heavy or weakly screened a carrier.", "direct_multiphonon_cross_section_at_300_K_cm²": {"HSE06": 5.3e-21, "DD-r²SCAN": 1e-20, "HISS": 1.2e-20}, "its_range_among_the_hybrids_in_decades": 0.4, "in_HSE06": {"coupling_eV_per_u½Å": 0.026, "coupling_taken_at": "N_Al(+3)", "Sommerfeld_factor_at_300_K": 4.3e-06, "coefficient_at_300_K_cm³_per_s": 4.9e-14, "cross_section_cm²": {"150 K": 1.3e-22, "450 K": 3e-20}, "its_activation_energy_near_300_K_eV": 0.12}}, "agreement_between_methods": {"the_level_lies": {"in the gap's lower half": "HSE06, DD-r²SCAN and HISS", "outside the gap": "r²SCAN"}, "the_lower_barrier_on_the_curves_is": {"the hole's": "HSE06, DD-r²SCAN and HISS"}, "the_electron's_capture_is": {"inverted": "HSE06, DD-r²SCAN, HISS and r²SCAN"}, "the_hole's_capture_is": {"not inverted": "HSE06 and r²SCAN", "inverted": "DD-r²SCAN and HISS"}, "range_of_λ_among_the_hybrids_as_percent_of_its_mean": 9}, "atoms_in_HSE06": {"orbital_that_takes_the_carrier": "By Löwdin's projections at x = 0.5 and one k-point, which can make like atoms differ, it has 74% on N5 (mostly p), and 3% on the half of the atoms that is furthest from the defect.", "bonds_and_near_distances_that_change_most_Å_from_+3_to_+2": ["N5–Al1 1.906 → 1.822", "N5–Al3 1.876 → 1.800", "Al2–N5 1.876 → 1.800", "N6–Al1 1.874 → 1.916", "Al3–N8 1.893 → 1.931", "Al2–N7 1.892 → 1.930"], "columns": "atom | place at x = 0, in Å from the defect's middle | move to x = 1, in Å | moments at x = 0 and 1, in μB | Bader charges likewise", "nearest_atoms": ["N1 | 0.00 0.00 0.00 | 0.00 0.01 0.00 | 0.01 0.00 | 0.11 0.14", "N2 | 0.00 -0.28 1.28 | 0.00 0.03 0.01 | 0.01 0.00 | -1.08 -1.09", "N3 | 1.20 0.25 -0.64 | 0.00 0.02 0.01 | 0.00 0.00 | -1.28 -1.29", "N4 | -1.20 0.25 -0.64 | 0.00 0.02 0.01 | 0.00 0.00 | -1.28 -1.29", "N5 | 0.00 -2.69 -0.85 | 0.00 0.12 0.07 | 0.72 0.00 | -1.74 -2.40", "N6 | 0.00 -0.66 -3.27 | 0.00 -0.01 0.00 | 0.01 0.00 | -2.47 -2.48", "Al1 | 0.00 -2.46 -2.74 | 0.00 0.00 0.14 | 0.03 0.00 | 2.49 2.48", "Al2 | 1.61 -3.36 -0.16 | -0.09 0.03 -0.04 | 0.03 0.00 | 2.49 2.49", "Al3 | -1.61 -3.37 -0.16 | 0.09 0.03 -0.04 | 0.03 0.00 | 2.49 2.49", "N7 | 1.57 -3.31 1.73 | 0.01 -0.01 0.00 | 0.00 0.00 | -2.48 -2.48", "N8 | -1.57 -3.31 1.73 | -0.01 -0.01 0.00 | 0.00 0.00 | -2.47 -2.48", "N9 | 1.56 -5.13 -0.76 | 0.01 -0.02 0.01 | 0.04 0.00 | -2.46 -2.48"]}, "curves_in_HSE06": {"columns": "x | Q in u½Å | the cell's energy in eV above its own minimum, of N_Al(+3) | of N_Al(+2). Brackets mark a point that the curve leaves out, as one charge's electrons are changing their state there or before it, and a dash one that wasn't obtained.", "points": ["-2.07 | -2.75 | 2.586 | –", "-1.50 | -1.99 | 1.390 | (3.649)", "-0.97 | -1.29 | 0.594 | 2.408", "-0.46 | -0.62 | 0.138 | 1.402", "0.00 | 0.00 | 0.000 | 0.681", "0.25 | 0.33 | 0.041 | 0.388", "0.50 | 0.67 | 0.164 | 0.174", "0.75 | 1.00 | 0.369 | 0.044", "1.00 | 1.33 | 0.656 | 0.000", "1.45 | 1.93 | 1.359 | 0.144", "1.91 | 2.55 | (2.163) | 0.604", "2.38 | 3.17 | – | 1.404", "2.87 | 3.83 | – | 2.604"]}, "host_crystal": {"primitive_cell_Å": ["3.1071 0.0000 0.0000", "-1.5536 2.6908 0.0000", "0.0000 0.0000 4.9789"], "supercell_matrix": [[-4, 0, 0], [1, -2, 2], [2, 5, 0]], "nearest_image_Å": 12.4, "means_over_directions_in_r²SCAN": {"optical_permittivity": 4.24, "static_permittivity": 8.23, "mean_longitudinal_optical_phonon_meV": 113}, "masses_of_one_band_and_valley_in_HSE06": {"electron": {"density_of_states": 0.3, "harmonic_mean": 0.3}, "hole": {"density_of_states": 1.6, "harmonic_mean": 0.64}}}, "notes_on_the_results": {"notes_with_values_in_HSE06_unless_they_name_another_method": ["This N_Al(+2) lies 0.49 eV above the lowest that was found at that charge, and so is metastable. The level between the two charges' lowest states is at 0.06 eV from the valence band's edge.", "In r²SCAN an atom ended over 0.25 Å from its start, so the values are for another structure than HSE06's.", "In r²SCAN the level lies outside the gap, so one of the two charges would give up its carrier to a band.", "In r²SCAN the level stops moving along the line before it reaches the conduction band. An excited state, which an extended curve may follow, or other motions could still take it there, so this doesn't show that electrons are captured slowly.", "In r²SCAN an atom moves by over 0.6 Å, so one straight vibration describes the change only roughly."]}, "run_times": ["HSE06 relaxation and search for lower electronic states in our DFT code, 4 runs (160 atoms): 13 to 21 s each on one H200.", "HSE06 in our DFT code: both charges' relaxations, the points of both curves, and the searches for lower electronic states (160 atoms): 93 s on one H200.", "HSE06 relaxation of the perfect supercell, and band edges in the primitive cell, in our DFT code (160 atoms): 16 s on one H200.", "HSE06 electron–phonon couplings with the band edges in our DFT code (160 atoms): 69 s on one H200.", "DD-r²SCAN in our DFT code: both charges' relaxations, the points of both curves, and the searches for lower electronic states (160 atoms): 143 s on one H200.", "DD-r²SCAN relaxation of the perfect supercell, and band edges in the primitive cell, in our DFT code (160 atoms): 17 s on one H200.", "HISS in our DFT code: both charges' relaxations, the points of both curves, and the searches for lower electronic states (160 atoms): 143 s on one H200.", "HISS relaxation of the perfect supercell, and band edges in the primitive cell, in our DFT code (160 atoms): 34 s on one H200.", "r²SCAN in our DFT code: both charges' relaxations, the points of both curves, and the searches for lower electronic states (160 atoms): 804 s on 32 vCPUs (Intel Xeon).", "r²SCAN relaxation of the perfect supercell, and band edges in the primitive cell, in our DFT code (160 atoms): 12 s on one H200."]}